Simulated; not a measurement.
{"formula": "NaMnCl3", "space_group": "R-3", "property": "electric field gradients and quadrupole couplings", "method": {"name": "r²SCAN+U (U = 1.7 eV on Mn)", "program": "dft", "known_error": "In our tests on 74 crystals, none a known magnet or with a U, 83 quadrupole couplings lay typically 10% from the measured ones, but small ones can be far off, and in four salts with nearly degenerate d orbitals Fe's Mössbauer splittings were mostly 1.6 to 3 times too large."}, "notes": ["The gradients are for atoms at rest. Vzz is the tensor's principal value of largest size. A coupling is the size of eQVzz/h, for the isotope's tabulated quadrupole moment Q (Stone, IAEA, INDC(NDS)-0833, 2021).", "The gradients are those of the magnetic state, whose order, uneven filling of the orbitals or slight distortion can give a site a gradient or an asymmetry that the structure's symmetry forbids. Where it makes a site's atoms differ, the largest is given. An NQR line leaves out the hyperfine field of that order, which would split it.", "The remaining notes are on the crystal's structure and ground state.", "In our tests on five chlorides and bromides, the gap in r²SCAN with a U was up to 1.5 eV too narrow.", "r²SCAN+U can choose the wrong magnetic order, or give one to a crystal that really has none."], "caution": "The crystal's structure or ground state is in some doubt; see the notes after the results.", "structure": {"cell": {"a": 6.601, "c": 18.607}, "sites": [["Na", "6c", 0, 0, 0.1471], ["Mn", "6c", 0, 0, 0.3405], ["Cl", "18f", 0.0111, 0.3707, 0.9222]], "relaxed_in": "r²SCAN+U (U = 1.7 eV on Mn)", "starting_structure": "a measured one from the Crystallography Open Database"}, "values": {"sites": {"Na": {"Vzz_1e21_V_per_m2": 0.029, "asymmetry": 0.0, "isotope": "23Na", "quadrupole_coupling_size_MHz": 0.074, "highest_NQR_line_MHz": 0.037}, "Mn": {"Vzz_1e21_V_per_m2": 0.28, "asymmetry": 0.0, "isotope": "55Mn", "quadrupole_coupling_size_MHz": 2.25, "highest_NQR_line_MHz": 0.676}, "Cl": {"Vzz_1e21_V_per_m2": -5.89, "asymmetry": 0.4, "Vzz_axis": "at 88° to its shortest bond (to Mn)", "isotope": "35Cl", "quadrupole_coupling_size_MHz": 11.6, "highest_NQR_line_MHz": 5.97}}}, "ground_state": {"method": "r²SCAN+U", "program": "dft", "energy_above_hull_meV_per_atom": 5, "magnetic_order": "antiferromagnetic", "kind_of_order_is_decided_in_this_method": false}, "notes_on_the_results": {"notes": ["By Löwdin's projections, Cl's p orbital along the axis of Vzz holds 1.95 electrons, and the two across it 1.87 each on average. These counts move charge from anions to cations, so they compare only between sites with like neighbours, and to about 0.03 electron. In our tests an imbalance of under 0.2 electron followed the gradient poorly.", "The remaining notes are on the crystal's structure and ground state.", "The magnetic order is undecided, since the lowest states are too close to rank with confidence."]}, "run_times": {"this_property": ["r²SCAN+U single point with electric field gradients (20 atoms, 98 k-points, spin-polarised): 15 s on 16 vCPUs (AMD EPYC).", "r²SCAN+U single point (20 atoms, 98 k-points, spin-polarised): 17 s on 16 vCPUs (AMD EPYC).", "Together these used 8.5 vCPU-minutes."]}}